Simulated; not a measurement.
{"formula": "CsAgCrCl6", "space_group": "C2", "property": "refractive index and optical absorption", "method": {"name": "r²SCAN+U+rVV10 by independent particles, moved to HSE06's gap, without excitons, local fields, phonons or spin–orbit coupling", "program": "dft", "known_error": "We have no test on magnets, and in our tests on 54 other crystals with direct gaps over 1.2 eV, it missed the refractive index measured below the gap by 3% on average."}, "notes": ["The onsets share the error of HSE06's gap. In our tests on 44 magnetic insulators of 3d metals, HSE06 missed the measured gap, mostly an edge of absorption, by 0.7 eV on average, and was usually too wide.", "The remaining notes are on the crystal's structure and ground state.", "r²SCAN+U+rVV10 can choose the wrong magnetic order, or give one to a crystal that really has none."], "caution": "Some of these results are doubtful; see the notes after them.", "structure": {"cell": {"a": 6.648, "b": 10.768, "c": 7.695, "beta": 92.21}, "sites": [["Cs", "2a", 0, 0, 0], ["Ag", "2b", 0, 0.6877, 0.5], ["Cr", "2b", 0, 0.3504, 0.5], ["Cl", "4c", 0.1264, 0.5138, 0.6843], ["Cl", "4c", 0.1436, 0.2097, 0.6949], ["Cl", "4c", 0.2011, 0.8495, 0.6581]], "relaxed_in": "r²SCAN+U+rVV10 (U = 1 eV on Cr)", "starting_structure": "a calculated one from the Alexandria database"}, "values": {"refractive_index_at_long_wavelengths": 1.91, "electronic_permittivity": 3.64, "refractive_index_at_589_nm": 2.17, "refractive_index_at_589_nm_by_polarisation": {"at 32° from c": 1.78, "at 35° from a": 2.09, "along b": 2.57}, "birefringence_at_long_wavelengths": 0.298, "birefringence_at_589_nm": 0.786, "abbe_number": null, "onset_of_direct_absorption_at_1_per_μm_eV": 1.61, "onset_above_band_gap_eV": 0.05, "onset_of_direct_absorption_at_10_per_μm_eV": 2.25, "direct_absorption_at_589_nm_per_μm": 1.6, "efficiency_of_an_ideal_solar_cell_0.5_μm_thick_by_direct_absorption_percent": 21.8}, "ground_state": {"method": "r²SCAN+U+rVV10", "program": "dft", "energy_above_hull_meV_per_atom": 91, "magnetic_order": "antiferromagnetic"}, "notes_on_the_results": {"notes": ["Every transition is moved up by 0.93 eV, which makes the least direct gap 1.61 eV, as in HSE06. The band gap in HSE06 is 1.57 eV, and without phonons nothing is absorbed between the two.", "The transition across r²SCAN+U+rVV10's least direct gap is forbidden or nearly so: its Kane energy 2|p|²/m is under 0.01 eV. No transition at that point up to 3.0 eV higher has a mean Kane energy of 1 eV.", "The polarisations' onsets lie close together: their spread, from where one reaches 1 per μm to where all do, is 0.01 eV.", "Up to 9 eV, the mean ε₂, smoothed by 0.1 eV, has 5 peaks, of which the lowest in energy and the most prominent are 3.3 at 2.4 eV, 1.9 at 4.8 eV, 2.7 at 5.8 eV and 1.9 at 7.2 eV.", "Light of 589 nm lies above the direct gap, so the index there is the real part of a complex one, which we haven't tested and which can change fast with the wavelength. The mean index doesn't rise from 656 nm to 486, where it is 2.00 and 1.70, so it has no Abbe number.", "Sunlight (AM1.5G) offers 26.7 mA/cm² above the band gap of 1.57 eV, of which a film 500 nm thick on a mirror, with no reflection at its front, absorbs 18.8. With only the radiative loss of a perfect absorber with that gap, a film's efficiency would be 21.8%. That is as uncertain as the absorption near the edge.", "The shift exceeds the gap that it corrects, so the strength of the absorption near the edge is uncertain. Where that absorption is strong, the index is uncertain too, even at long wavelengths. In a magnet one shift for all transitions is crude, and those within an ion's own shell, which colour many such crystals, are missing.", "The remaining notes are on the crystal's structure and ground state.", "The crystal has moments on Ag, which has no U, and in our tests on such compounds the gap in r²SCAN+U+rVV10 was typically a third of HSE06's."]}, "run_times": {"this_property": ["HSE06 single point with band energies (18 atoms, 18 k-points, bands at 5 k-points, spin-polarised): 2.1 min on 16 vCPUs (Intel Xeon).", "r²SCAN+U+rVV10 single point with independent-particle optics (18 atoms, 80 k-points, 20-point k-mesh for the optics, 190 bands, k·p interpolation between the k-points, spin-polarised): 59 s on 16 vCPUs (Intel Xeon).", "r²SCAN+U+rVV10 single point with independent-particle optics (18 atoms, 80 k-points, 1 k-point for the optics, 39 empty bands, spin-polarised): 2.6 min on 16 vCPUs (Intel Xeon).", "Together these used 92 vCPU-minutes."]}}